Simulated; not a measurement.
{"formula": "CsCa(CO3)F", "space_group": "P-62m", "property": "Seebeck coefficient against doping and temperature", "of": {"carriers": "electrons"}, "method": {"name": "Boltzmann equation at a constant relaxation time, on HSE06's bands with spin–orbit coupling, as our own script fitted them to its levels and r²SCAN's", "program": "The DFT code and BoltzTraP2 26.3.1", "known_error": "In our only tests with gaps over 1 eV in r²SCAN, on three oxides and TiCoSb, whose gaps reach 2.2 eV, it fell short of all 14 measured coefficients, typically by a third. Our checks add no k-points between the lines that a note describes, so a value can occasionally be off by several times what they show, above all where many bands cross near an edge, as in a supercell."}, "notes": ["Each mass is that of one parabolic band with as many electrons and the same conductivity or Seebeck coefficient.", "The values without an axis are for grains of all orientations side by side.", "While one sign of carrier conducts, the coefficient depends on how the relaxation time changes with energy, and not on its length. The second set of values has scattering in proportion to the density of states, which in doped crystals missed measurements by more, nearly always falling short, and sometimes had the wrong sign.", "The highest power factor is sought among the dopings of 10¹⁷ to 10²¹ per cm³ that give the coefficient the carriers' own sign, and leave the Fermi level within 0.5 eV of the gap.", "Doping only moves the Fermi level in the static crystal's bands, which is crude at 10²¹ per cm³. Phonon drag and polarons are left out, and whether the crystal can be so doped or so heated isn't calculated.", "The remaining notes are on the crystal's structure and ground state.", "The gap in r²SCAN is typically 20 to 30% too narrow, by our tests."], "caution": "Some of these results are doubtful; see the notes after them.", "values": {"net_doping_per_cm3": [1e+18, 1e+19, 1e+20, 1e+21], "seebeck_coefficient_microvolt_per_K": {"300 K": [-416, -224, -75, null], "600 K": [-507, -311, -135, null], "900 K": [-560, -363, -177, -32]}, "seebeck_coefficient_with_scattering_by_density_of_states_microvolt_per_K": {"300 K": [-372, -183, -48, null], "600 K": [-459, -264, -96, null], "900 K": [-510, -314, -133, 15]}, "seebeck_coefficient_by_axis_microvolt_per_K": {"a": {"300 K": [-416, -224, -74, null], "600 K": [-506, -310, -133, null], "900 K": [-558, -361, -175, -33]}, "c": {"300 K": [-416, -224, -76, null], "600 K": [-509, -313, -138, null], "900 K": [-563, -366, -180, -28]}}, "conductivity_over_relaxation_time_1e18_per_ohm_m_s": {"300 K": [0.05, 0.5, 4.8, null], "600 K": [0.049, 0.49, 4.7, null], "900 K": [0.047, 0.47, 4.5, 27]}, "conductivity_over_relaxation_time_by_axis_1e18_per_ohm_m_s": {"a": {"300 K": [0.052, 0.52, 4.9, null], "600 K": [0.05, 0.5, 4.8, null], "900 K": [0.048, 0.48, 4.6, 27]}, "c": {"300 K": [0.047, 0.47, 4.5, null], "600 K": [0.046, 0.46, 4.5, null], "900 K": [0.045, 0.45, 4.4, 27]}}, "fermi_level_above_the_conduction_band_bottom_eV": {"300 K": [-0.06, 0.01, 0.13, null], "600 K": [-0.17, -0.05, 0.12, null], "900 K": [-0.31, -0.13, 0.09, 0.49]}, "conductivity_mass_in_electron_masses": {"300 K": [0.56, 0.56, 0.59, null], "600 K": [0.58, 0.58, 0.6, null], "900 K": [0.6, 0.6, 0.62, 1.0]}, "seebeck_mass_in_electron_masses": {"300 K": [0.55, 0.55, 0.56, null], "600 K": [0.55, 0.56, 0.57, null], "900 K": [0.56, 0.56, 0.56, 0.35]}, "highest_power_factor_over_relaxation_time_1e10_W_per_m_K2_s": {"300 K": 3.0, "600 K": 8.5, "900 K": 14}, "doping_at_that_power_factor_per_cm3": {"300 K": 3e+19, "600 K": 1e+20, "900 K": 2e+20}, "seebeck_coefficient_at_that_power_factor_microvolt_per_K": {"300 K": -137, "600 K": -130, "900 K": -146}, "gap_of_these_bands_eV": 6.38}, "structure": {"cell": {"a": 9.282, "c": 4.549}, "sites": [["Cs", "3f", 0.279, 0, 0], ["Ca", "3g", 0.6135, 0, 0.5], ["C", "1b", 0, 0, 0.5], ["C", "2d", "1/3", "2/3", 0.5], ["O", "3g", 0.8614, 0, 0.5], ["O", "6k", 0.2068, 0.5183, 0.5], ["F", "3f", 0.6158, 0, 0]], "relaxed_in": "r²SCAN", "starting_structure": "a measured one from the Crystallography Open Database"}, "ground_state": {"method": "r²SCAN", "program": "dft", "energy_above_hull_meV_per_atom": 0, "magnetic_order": "none"}, "notes_on_the_results": {"notes": ["The bands are r²SCAN's, corrected by a fit to HSE06's own levels at 36 k-points. Near the edges the fit misses a point that is left out of it by about 1 meV, on average.", "The bands have a gap of 6.38 eV, against a gap of 5.21 eV in r²SCAN with spin–orbit coupling.", "Within 0.3 eV of their bottom, the conduction bands have minima at Γ (one valley).", "The sums count the calculated bands' states within 1.2 eV of the band edges, with BoltzTraP2's limit on the Fermi function's argument (fd._FD_XMAX) set to 60. For the second set, our script finds the mean squared velocity at each energy in bins of 0.005 meV, on up to eight randomly shifted k-meshes.", "BoltzTraP2 interpolated the bands from 126 k-points that symmetry leaves distinct, and misses further points near the edges by about 1 meV. The crystal's lattice planes lie up to 8.0 Å apart, so each k-point near a band edge was put on a line of 16 across the zone, at right angles to those planes. As a check, the sums were repeated with lines of half as many, with other random shifts. That changes the given tables of Seebeck coefficients and conductivities by 2% or less, with a coefficient's size taken as at least 86 μV/K and at most 500.", "A null Seebeck coefficient at one doping is where the Fermi level would lie over 0.5 eV beyond the gap, which wasn't calculated."]}, "run_times": {"this_property": ["r²SCAN+SOC single point with band energies, 4 runs (21 atoms, 45 k-points): from 18 s (bands at 6 k-points) to 46 s (bands at 37 k-points) on 16 vCPUs, summing to 1.9 min.", "Gaussian-process model of a hybrid's correction to the bands, 3 runs: 1 s each on 4 vCPUs, summing to 3 s.", "HSE06+SOC single point with band energies, 3 runs (21 atoms, 16 k-points, light settings): from 2.5 min (bands at 9 k-points) to 3.9 min (bands at 12 k-points) on 32 vCPUs (AMD EPYC), summing to 9.2 min.", "r²SCAN+SOC single point with band energies (21 atoms, 45 k-points, bands at 96 k-points): 2.7 min on 16 vCPUs (Intel Xeon).", "BoltzTraP2, band interpolation and Boltzmann transport, 2 runs (21 atoms, 18 bands): 16 s (72 irreducible k-points) and 23 s (126 irreducible k-points) on 4 vCPUs (AMD EPYC).", "BoltzTraP2, band interpolation and search for valleys (21 atoms, 18 bands, 36 irreducible k-points): 2 s on 4 vCPUs (AMD EPYC).", "Together these used 6.1 vCPU-hours."]}}